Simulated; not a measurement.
{"material": "Hf0.5Zr0.5O2 with Ce on 9.38% of the cation sites, stress-free", "wanted": "its permittivity, stiffness and piezoelectric constants", "series": ["Hf0.5Zr0.5O2 with 3 X on cation sites, in a cell of 32 formula units, stress-free: the element X changes", "Hf0.5Zr0.5O2 with n Ce on cation sites, in a cell of 32 formula units, stress-free: the number n changes", "Fluorite oxides with 3 Ce on cation sites, in a cell of 32 formula units, stress-free: the host changes"], "method": "Plane-wave PAW DFT in our DFT code, at 0 K, in a neutral periodic cell of 32 formula units, Zr15Hf14Ce3O64, with a smooth cutoff centred at 570 eV (510 in HSE06). Structures were searched with the learned potential PET-MAD, and relaxed on the forces of r²SCAN+rVV10. The cations are in one fixed quasi-random arrangement. The search for the tetragonal phase leans against forms in which Hf and Zr lose their eighth bond, so such a form can lie lower. The cell's edges are relaxed and its angles held, but for the monoclinic one. Values in r²SCAN, PBEsol, LDA and HSE06 are each relaxed again in that functional, on its own lattice. Gaps are between the last filled and the first empty level on four k-points that include Γ, after a search for lower electronic states. Optical permittivities and Born charges are by perturbation theory, on k-points that our DFT code refines. The ions' harmonic response, the stiffness and the Berry phases are by finite differences on the k-point (¼, ¼, ¼), and in HSE06 on those four points.", "definitions": "Permittivities are relative and at fixed strain, stiffnesses are at fixed field, and piezoelectric constants are the proper ones. All are those of one domain, with no part from moving walls, hopping defects or a change of phase. Axes 1, 2 and 3 are x, y and z, which lie along or near each cell's a, b and c. In the polar phase a is the long axis, and c points along the polarisation as counted from the fluorite structure. The tetragonal phase has a cell like the fluorite's, and its fourfold axis is that of its largest shift, which is usually a. d33f is along c, with the plane across it clamped. A mean is a third of the trace. The effective polar frequency is that at which one vibration with all the Born charges' strength would give the ions' part of the permittivity. The shifts are means along axis 3, for a field or a strain along it, and linearity is tested only there. Coordinations are Hoppe's effective ones.", "known_errors": ["Mean errors of r²SCAN+rVV10 against measurements at room temperature, with marks that were set beforehand: monoclinic and polar fluorites' static permittivity, 17% on 4 values (mark 25%); bulk yttria-stabilised zirconia's static permittivity, 21% on 4 values (mark 20%) and 44% on 1 change with doping, which misses; doped tetragonal and cubic films' static permittivity, 41% on 6 values (mark 25%), which misses; yttria-stabilised zirconia's optical permittivity, 9% on 1 value (mark 10%).", "For HfO2 and its alloys alone, the sizes were off by these amounts: static permittivity −31 to +145% (8 values).", "For ZrO2 and its alloys alone, the sizes were off by these amounts: static permittivity −11 to +27% (6 values); optical permittivity +9% (1 value).", "Laboratories differ by up to about half on these permittivities. Stiffnesses, piezoelectric constants, strained films and uncompensated vacancies weren't checked against measurements.", "Against denser k-meshes, in one or two doped cells, the semilocal permittivities, stiffnesses and e33 moved by 0.2% at most, and the shears' e by under 2%, but the one k-point splits tetragonal HfO2's two equal principal values by up to 6%.", "In 16 polar cells VASP, along our DFT code's patterns of shifts, differed on average by 2.9% in the ions' part of ε33, 3.7% in e33 and 0.6% in C33.", "In 3 doped hafnias, the standard deviation between two or three quasi-random arrangements was 0 to 2% in the monoclinic phase's mean static permittivity, 1 to 5% in the polar one's, 18 to 39% in the tetragonal one's and 7 to 43% in e33.", "In 5 doped zirconias, the standard deviation between two or three quasi-random arrangements was 0 to 1% in the monoclinic phase's mean static permittivity, 1 to 10% in the polar one's, 2 to 7% in the tetragonal one's and 3 to 32% in e33."], "doubts": ["Some of these results are doubtful; see the notes after them."], "phases": {"polar orthorhombic (Pca2₁)": {"mean_static_permittivity": {"r²SCAN+rVV10": 24.9, "r²SCAN": 25.7, "PBEsol": 26.4, "LDA": 25.0, "HSE06": 24.7}, "static_permittivity_11_22_33": {"r²SCAN+rVV10": [21.5, 26.4, 26.9], "r²SCAN": [22.1, 27.4, 27.7], "PBEsol": [22.9, 28.4, 28.0], "LDA": [21.7, 26.7, 26.5], "HSE06": [21.1, 26.2, 26.9]}, "mean_optical_permittivity": {"r²SCAN+rVV10": 5.1, "r²SCAN": 5.08, "PBEsol": 5.59, "LDA": 5.58, "HSE06": 4.66}, "e33_C_per_m2": {"r²SCAN+rVV10": -1.65, "r²SCAN": -1.46, "PBEsol": -1.53, "LDA": -1.71, "HSE06": -1.43}, "e31_C_per_m2": {"r²SCAN+rVV10": -1.52, "r²SCAN": -1.8, "PBEsol": -1.4, "LDA": -1.05, "HSE06": -1.89}, "e32_C_per_m2": {"r²SCAN+rVV10": -1.59, "r²SCAN": -1.59, "PBEsol": -1.49, "LDA": -1.41, "HSE06": -1.56}, "e15_C_per_m2": {"r²SCAN+rVV10": -0.19, "r²SCAN": -0.25, "PBEsol": -0.18, "LDA": -0.09, "HSE06": -0.29}, "e24_C_per_m2": {"r²SCAN+rVV10": 0.69, "r²SCAN": 0.67, "PBEsol": 0.73, "LDA": 0.76, "HSE06": 0.59}, "d33_pm_per_V": {"r²SCAN+rVV10": -2.9, "r²SCAN": -2.1, "PBEsol": -2.8, "LDA": -3.6, "HSE06": -1.9}, "d31_pm_per_V": {"r²SCAN+rVV10": -2.2, "r²SCAN": -3.6, "PBEsol": -2.0, "LDA": -0.4, "HSE06": -4.2}, "d32_pm_per_V": {"r²SCAN+rVV10": -2.2, "r²SCAN": -2.0, "PBEsol": -2.1, "LDA": -2.0, "HSE06": -1.8}, "d15_pm_per_V": {"r²SCAN+rVV10": -2.2, "r²SCAN": -3.1, "PBEsol": -2.2, "LDA": -1.0, "HSE06": -3.7}, "d24_pm_per_V": {"r²SCAN+rVV10": 8.0, "r²SCAN": 8.0, "PBEsol": 9.2, "LDA": 9.0, "HSE06": 6.7}, "d33f_pm_per_V": {"r²SCAN+rVV10": -4.42, "r²SCAN": -3.88, "PBEsol": -4.22, "LDA": -4.56, "HSE06": -3.63}, "C11_C22_C33_GPa": {"r²SCAN+rVV10": [370, 391, 380], "r²SCAN": [347, 389, 384], "PBEsol": [357, 377, 369], "LDA": [393, 397, 383], "HSE06": [343, 404, 398]}, "C23_C13_C12_GPa": {"r²SCAN+rVV10": [134, 118, 149], "r²SCAN": [133, 109, 138], "PBEsol": [133, 119, 147], "LDA": [143, 137, 166], "HSE06": [136, 105, 136]}, "C44_C55_C66_GPa": {"r²SCAN+rVV10": [87, 86, 122], "r²SCAN": [85, 79, 116], "PBEsol": [81, 80, 115], "LDA": [85, 88, 124], "HSE06": [88, 78, 117]}, "Hill_bulk_and_shear_moduli_GPa": {"r²SCAN+rVV10": [216, 106], "r²SCAN": [209, 103], "PBEsol": [211, 100], "LDA": [229, 106], "HSE06": [210, 105]}, "gap_eV": {"r²SCAN+rVV10": 2.34, "r²SCAN": 2.3, "PBEsol": 2.06, "LDA": 2.12, "HSE06": 4.07}, "lattice_constants_A": {"r²SCAN+rVV10": [5.279, 5.081, 5.109], "r²SCAN": [5.295, 5.092, 5.123], "PBEsol": [5.268, 5.075, 5.102], "LDA": [5.222, 5.038, 5.061], "HSE06": [5.285, 5.084, 5.114]}, "what_explains_them_in_r²SCAN+rVV10": {"volume_per_cation_site_A3": 34.26, "density_g_per_cm3": 8.046, "by_element": {"Ce": {"coordination": 6.7, "bond_A": 2.267, "bader_charge_e": 2.41, "mean_born_charge_e": 5.51, "shift_against_O_pm_per_MV_per_cm": 1.16, "shift_against_O_pm_per_percent_of_strain": -1.78}, "Hf": {"coordination": 6.8, "bond_A": 2.136, "bader_charge_e": 2.73, "mean_born_charge_e": 5.29, "shift_against_O_pm_per_MV_per_cm": 0.84, "shift_against_O_pm_per_percent_of_strain": -1.09}, "Zr": {"coordination": 6.7, "bond_A": 2.148, "bader_charge_e": 2.69, "mean_born_charge_e": 5.38, "shift_against_O_pm_per_MV_per_cm": 0.91, "shift_against_O_pm_per_percent_of_strain": -1.17}, "O": {"coordination": 3.4, "bond_A": 2.15, "bader_charge_e": -1.34, "mean_born_charge_e": -2.68}}, "largest_shear_stress_that_the_held_shape_leaves_GPa": 0.9, "anions'_mean_polar_shift_A": 0.272, "effective_polar_frequency_per_cm": 295, "ions'_part_of_the_permittivity_33": {"linear": 21.9, "between fields of ±1 MV/cm": 21.9}, "with_the_ions_clamped": {"e33_C_per_m2": 0.64, "C33_GPa": 427}, "ions'_part_of_e33_C_per_m2": {"linear": -2.28, "between strains of ±0.5%": -2.29}}}, "tetragonal (P4₂/nmc)": {"mean_static_permittivity": {"r²SCAN+rVV10": 53.7, "r²SCAN": 69.6, "PBEsol": 54.9, "LDA": 41.3, "HSE06": 59.3}, "static_permittivity's_principal_values": {"r²SCAN+rVV10": [20.4, 64.0, 76.7], "r²SCAN": [20.3, 84.6, 104.0], "PBEsol": [22.2, 63.5, 79.0], "LDA": [23.8, 42.1, 57.9], "HSE06": [20.0, 74.3, 83.7]}, "mean_optical_permittivity": {"r²SCAN+rVV10": 5.16, "r²SCAN": 5.13, "PBEsol": 5.66, "LDA": 5.69, "HSE06": 4.71}, "Hill_bulk_and_shear_moduli_GPa": {"r²SCAN+rVV10": [196, 71]}, "gap_eV": {"r²SCAN+rVV10": 2.62, "r²SCAN": 2.56, "PBEsol": 2.32, "LDA": 2.39, "HSE06": 4.24}, "lattice_constants_A": {"r²SCAN+rVV10": [5.207, 5.098, 5.106], "r²SCAN": [5.237, 5.109, 5.116], "PBEsol": [5.185, 5.089, 5.099], "LDA": [5.115, 5.049, 5.065], "HSE06": [5.217, 5.098, 5.103]}, "share_of_Hf_and_Zr_with_eight_bonds_of_those_that_vacancies_allow": {"r²SCAN+rVV10": 1.0, "r²SCAN": 1.0, "PBEsol": 1.0, "LDA": 1.0, "HSE06": 1.0}, "what_explains_them_in_r²SCAN+rVV10": {"volume_per_cation_site_A3": 33.88, "density_g_per_cm3": 8.134, "by_element": {"Ce": {"coordination": 7.7, "bond_A": 2.301, "bader_charge_e": 2.42, "mean_born_charge_e": 5.4, "shift_against_O_pm_per_MV_per_cm": 1.53}, "Hf": {"coordination": 6.5, "bond_A": 2.138, "bader_charge_e": 2.73, "mean_born_charge_e": 5.36, "shift_against_O_pm_per_MV_per_cm": 2.75}, "Zr": {"coordination": 6.8, "bond_A": 2.163, "bader_charge_e": 2.7, "mean_born_charge_e": 5.46, "shift_against_O_pm_per_MV_per_cm": 2.3}, "O": {"coordination": 3.4, "bond_A": 2.165, "bader_charge_e": -1.34, "mean_born_charge_e": -2.7}}, "anions'_mean_tetragonal_shift_along_a_b_c_A": [0.24, 0.02, 0.07], "effective_polar_frequency_per_cm": 190, "ions'_part_of_the_permittivity_33": {"linear": 59.9, "between fields of ±1 MV/cm": 59.9}}}, "monoclinic (P2₁/c)": {"mean_static_permittivity": {"r²SCAN+rVV10": 19.9, "r²SCAN": 20.3, "PBEsol": 20.8, "LDA": 19.8, "HSE06": 19.4}, "static_permittivity's_principal_values": {"r²SCAN+rVV10": [16.7, 20.6, 22.4], "r²SCAN": [17.3, 20.8, 22.8], "PBEsol": [17.5, 21.3, 23.5], "LDA": [16.5, 20.3, 22.4], "HSE06": [16.7, 19.8, 21.7]}, "mean_optical_permittivity": {"r²SCAN+rVV10": 4.92, "r²SCAN": 4.88, "PBEsol": 5.35, "LDA": 5.36, "HSE06": 4.48}, "Hill_bulk_and_shear_moduli_GPa": {"r²SCAN+rVV10": [158, 85]}, "gap_eV": {"r²SCAN+rVV10": 2.45, "r²SCAN": 2.4, "PBEsol": 2.16, "LDA": 2.23, "HSE06": 4.18}, "lattice_constants_A": {"r²SCAN+rVV10": [5.316, 5.156, 5.237], "r²SCAN": [5.365, 5.184, 5.224], "PBEsol": [5.328, 5.161, 5.218], "LDA": [5.267, 5.116, 5.19], "HSE06": [5.359, 5.183, 5.205]}, "what_explains_them_in_r²SCAN+rVV10": {"angles_deg": [90.0, 90.0, 99.0], "volume_per_cation_site_A3": 35.45, "density_g_per_cm3": 7.775, "by_element": {"Ce": {"coordination": 6.7, "bond_A": 2.251, "bader_charge_e": 2.41, "mean_born_charge_e": 5.5, "shift_against_O_pm_per_MV_per_cm": 0.61}, "Hf": {"coordination": 6.7, "bond_A": 2.132, "bader_charge_e": 2.72, "mean_born_charge_e": 5.24, "shift_against_O_pm_per_MV_per_cm": 0.56}, "Zr": {"coordination": 6.7, "bond_A": 2.146, "bader_charge_e": 2.68, "mean_born_charge_e": 5.3, "shift_against_O_pm_per_MV_per_cm": 0.58}, "O": {"coordination": 3.4, "bond_A": 2.148, "bader_charge_e": -1.34, "mean_born_charge_e": -2.65}}, "effective_polar_frequency_per_cm": 335, "ions'_part_of_the_permittivity_33": {"linear": 15.6, "between fields of ±1 MV/cm": 15.6}}}}, "changes": {"from": "Hf0.5Zr0.5O2, stress-free", "the polar phase's mean static permittivity": {"r²SCAN+rVV10": 2.0, "r²SCAN": 2.1, "PBEsol": 2.2, "LDA": 2.3, "HSE06": 2.0, "methods_agree_on_the_sign": "yes"}, "the polar phase's e33, in C/m²": {"r²SCAN+rVV10": -0.13, "r²SCAN": -0.09, "PBEsol": -0.09, "LDA": -0.1, "HSE06": -0.08, "methods_agree_on_the_sign": "yes"}, "the polar phase's d33 with its plane clamped, in pm/V": {"r²SCAN+rVV10": -0.54, "r²SCAN": -0.4, "PBEsol": -0.4, "LDA": -0.4, "HSE06": -0.31, "methods_agree_on_the_sign": "yes"}, "the tetragonal phase's mean static permittivity": {"r²SCAN+rVV10": -6.5, "r²SCAN": -7.7, "PBEsol": -8.5, "LDA": -4.9, "HSE06": -3.6, "methods_agree_on_the_sign": "yes"}, "the monoclinic phase's mean static permittivity": {"r²SCAN+rVV10": 1.4, "r²SCAN": 1.5, "PBEsol": 1.4, "LDA": 1.3, "HSE06": 1.3, "methods_agree_on_the_sign": "yes"}}, "r²SCAN+rVV10_structure_of_the_polar_phase": {"cell_A": [[10.559, 0.0, 0.0], [0.0, 10.161, 0.0], [0.0, 0.0, 10.218]], "fractional_positions": {"Ce": "0.9898 0.9986 0.9949; 0.7597 0.4982 0.7461; 0.4895 0.4975 0.4948", "Hf": "0.9850 0.9901 0.5010; 0.0173 0.7569 0.2499; 0.9860 0.4903 0.4964; 0.0164 0.2618 0.7478; 0.7355 0.7623 0.5007; 0.7351 0.2510 0.4963; 0.5151 0.7625 0.7576; 0.5156 0.7610 0.2480; 0.4836 0.4919 0.0012; 0.5133 0.2546 0.7495; 0.2659 0.9896 0.2517; 0.2351 0.7544 0.9995; 0.2319 0.7595 0.4998; 0.2357 0.2612 0.0010", "Zr": "0.0170 0.7556 0.7473; 0.9854 0.4895 0.0031; 0.0156 0.2585 0.2544; 0.7624 0.9920 0.7483; 0.7672 0.9890 0.2534; 0.7348 0.7607 0.0063; 0.7660 0.4904 0.2501; 0.7325 0.2600 0.9995; 0.4818 0.9923 0.0022; 0.4836 0.9887 0.5015; 0.5136 0.2537 0.2471; 0.2653 0.9902 0.7503; 0.2663 0.4900 0.7517; 0.2630 0.4920 0.2480; 0.2345 0.2558 0.5008", "O": "0.8628 0.8554 0.8719; 0.8838 0.8540 0.6235; 0.8683 0.8527 0.3762; 0.8807 0.8500 0.1300; 0.9378 0.5928 0.8256; 0.8249 0.5932 0.5567; 0.9351 0.5876 0.3151; 0.8157 0.5885 0.0695; 0.8724 0.3483 0.8777; 0.8877 0.3521 0.6191; 0.8659 0.3547 0.3755; 0.8838 0.3565 0.1274; 0.9281 0.0925 0.8029; 0.8148 0.0837 0.5617; 0.9350 0.0882 0.3215; 0.8119 0.0941 0.0762; 0.6137 0.8987 0.8784; 0.6321 0.8925 0.6269; 0.6168 0.8886 0.3779; 0.6323 0.8944 0.1292; 0.6781 0.6688 0.8343; 0.5847 0.6566 0.5945; 0.6745 0.6516 0.3324; 0.5670 0.6585 0.0760; 0.6072 0.3869 0.8777; 0.6347 0.3760 0.6228; 0.6212 0.3827 0.3684; 0.6329 0.3946 0.1231; 0.6806 0.1586 0.8206; 0.5662 0.1529 0.5718; 0.6812 0.1530 0.3218; 0.5646 0.1590 0.0704; 0.3660 0.8546 0.8765; 0.3846 0.8525 0.6259; 0.3649 0.8527 0.3748; 0.3846 0.8551 0.1251; 0.4358 0.5899 0.8220; 0.3154 0.5954 0.5746; 0.4271 0.5942 0.3068; 0.3158 0.5877 0.0652; 0.3647 0.3547 0.8751; 0.3786 0.3477 0.6275; 0.3633 0.3528 0.3695; 0.3839 0.3557 0.1222; 0.4292 0.0902 0.8213; 0.3158 0.0865 0.5705; 0.4331 0.0859 0.3197; 0.3135 0.0909 0.0733; 0.1223 0.8843 0.8697; 0.1335 0.8933 0.6226; 0.1154 0.8932 0.3753; 0.1413 0.8856 0.1293; 0.1843 0.6554 0.8225; 0.0688 0.6572 0.5702; 0.1811 0.6576 0.3245; 0.0678 0.6589 0.0723; 0.1177 0.3917 0.8753; 0.1329 0.3935 0.6248; 0.1164 0.3925 0.3754; 0.1348 0.3963 0.1246; 0.1754 0.1519 0.8299; 0.0678 0.1572 0.5714; 0.1832 0.1559 0.3222; 0.0700 0.1708 0.0776"}}, "notes_on_the_results": {"doubts": ["The methods disagree widely on the tetragonal phase's mean static permittivity: from 41.3 to 69.6."]}, "run_times": ["one phase's search with PET-MAD, and its r²SCAN+rVV10 relaxations in our DFT code, 3 runs (96 atoms): 230 to 363 s each on 4 vCPUs (AMD EPYC).", "one phase's search with PET-MAD, and its r²SCAN+rVV10 relaxations in our DFT code, 3 runs (96 atoms): 182 to 323 s each on 8 vCPUs (AMD EPYC).", "r²SCAN+rVV10 relaxations and responses to fields and strains, for 3 phases, in our DFT code (96 atoms): 4,927 s on 8 vCPUs (AMD EPYC).", "the phases relaxed again in r²SCAN, in our DFT code, with steps from PET-MAD (96 atoms): 258 s on 4 vCPUs (AMD EPYC).", "r²SCAN relaxations and responses to fields and strains, for 3 phases, in our DFT code (96 atoms): 2,786 s on 8 vCPUs (AMD EPYC).", "the phases relaxed again in PBEsol, in our DFT code, with steps from PET-MAD (96 atoms): 203 s on 4 vCPUs (AMD EPYC).", "PBEsol relaxations and responses to fields and strains, for 3 phases, in our DFT code (96 atoms): 2,371 s on 8 vCPUs (AMD EPYC).", "the phases relaxed again in LDA, in our DFT code, with steps from PET-MAD (96 atoms): 225 s on 4 vCPUs (AMD EPYC).", "LDA relaxations and responses to fields and strains, for 3 phases, in our DFT code (96 atoms): 1,928 s on 8 vCPUs (AMD EPYC).", "HSE06 relaxations and responses to fields and strains, for 3 phases, in our DFT code (96 atoms): 489 s on one H200."]}